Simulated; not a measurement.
{"step": "NiCl2* → NiCl* + Cl*", "covered_by": "I*, 6 in the cell, or 5.7 a nm²", "face": "δ-Ni₂Si(100)", "about": "Part of a network of reactions for the thermal atomic layer deposition of Ni2Si on itself. The slab was cut from the crystal at rev-vdW-DF2's lattice (a = 5.016, b = 3.715, c = 7.040 Å), and is 6.9 Å thick, with its lowest 44% of atoms held and Ni outermost. In rev-vdW-DF2 it had the lowest surface energy, by only 1 to 3%, of 57 endings of 9 low-index faces that aren't polar, each in its smallest cell, at chemical potentials midway between those of the film's equilibria with its two neighbouring solids. In rev-vdW-DF2's tests of this slab with Cl, CO and an adatom, a finer k-mesh than the energies' moved an energy of adsorption by up to 0.007 eV (0.5%), a wider cell (where the site was the same) by 0.009 eV (0.7%), and more held layers by 0.07 eV (5.0%), where the percentages are of those energies' mean size. The film is taken to be this form of the crystal, though it may grow in another, or be amorphous.", "method": "Plane-wave PAW DFT in our DFT code. rev-vdW-DF2 made the structures and vibrations, from starts that learned potentials proposed, and r²SCAN+rVV10, optB88-vdW and RPBE are single points on those structures. optB88-vdW is close kin to rev-vdW-DF2, so their agreement shows little. RPBE has no dispersion, so it binds large fragments too weakly, to the slab and to each other. A star marks what is adsorbed. Energies are electronic, with no zero-point energy unless they say so. PET-MAD ran with D3 dispersion. The slab is Ni48Si24, with its lowest 32 atoms held, in a cell of 1.05 nm² by 22.5 Å, with a dipole correction. Its k-mesh is 2×2 shifted for structures and 3×3 for energies, which are extrapolated from a Gaussian smearing of 0.2 eV. Each energy had a search for lower electronic states. rev-vdW-DF2's also tested for a magnet, and the other methods have spin only where it found one. In a bond or a structure the slab's atoms are marked (s) and the layer's (l), and z is from the slab's highest atom under the layer alone. Atoms count as bonded within 1.22 times the sum of their covalent radii plus 0.1 Å, and hollows of different stacking aren't told apart. Wavenumbers are with the slab held still, so by the reduced mass the stretch of a bond to one of its atoms is too low, by up to about half where that atom is much the lighter. The layer is held still too, so the stretch of a heavy atom's bond to one of its light atoms can be several times too low. The layer's copies are spectators, and whatever the equation names is added to them. Every structure has that same count, which stay whole on the slab but are arranged anew, and its energy is taken against the layer alone, as its own search arranged it, which needn't be the lowest way. What is added can squeeze the spectators into the rest of a small cell, which can cost more than on a wide face at this coverage. Only a metal atom that is added, bare or in a complex, may bond to spectators, and not if one of its ligands is their like. Any other bond to one counts as another species, and so as another step. Whether such a layer would form, or last at a process's temperature, isn't tested here. Each reactant and product is at its lowest found, in a cell of its own with the whole layer. But NiCl2* was sought by landing the free molecule, so a lower form may lie behind a barrier. A path may pass through such a form, and the values still count from the given one.", "the_layer_alone_in_rev-vdW-DF2": {"copies_by_their_bonds": {"I to 1 Ni and 1 Si": 4, "I to 2 Ni": 2}}, "search": "The learned potential PET-MAD began 18 scans and 40 guesses with the bonds half made, tried tops in 64 further arrangements of the spectators, and refined the lowest. DFT tried 2 of its lowest paths, and a lower one may exist. Moves between sites, of the spectators too, are taken to be faster than the step.", "known_errors": ["Against 15 barriers of small molecules on Ru, Rh, Ir and NiAl, derived from measurements (three are those of functionals that match molecular beams, one of them RPBE), the mean absolute error was 0.41 eV (46% of the mean size) in rev-vdW-DF2, 0.50 (55%) in r²SCAN+rVV10, 0.35 (39%) in optB88-vdW and 0.16 (18%) in RPBE. On average rev-vdW-DF2 put the 7 from the gas 0.56 eV (77%) too low, the 5 splittings on the surface 0.29 eV (31%) too low and the 3 recombinations 0.28 eV (22%) too high. In rev-vdW-DF2, 29 differences between them of over 0.2 eV (0.87 on average) were 58% off, and 86% had the right sign. So rev-vdW-DF2 missed our pass mark (0.2 eV and 25%, with differences under 50% off and 85% right in sign). RPBE met it. Trends between faces are barely tested. No measured case had a halogen, a precursor or a large ligand, or was on Mo or a silicide.", "In all 26 whole reactions that were checked against tabulated enthalpies (of metal halides, carbonyls and RuO₄), all four methods put the way from the gaseous precursor to the film too far uphill, by a mean 1.6 to 1.9 eV a molecule (47% to 57% of the mean size). Their spread doesn't show this error, and how it's shared among the steps is unknown.", "That check is of clean faces. Among spectators only two values were checked, water's binding among O on Ru and CO's barrier to burning among O on Rh (with 0.44 of a layer, against the measured 0.5), and the mean absolute error was 0.18 eV (20% of the mean size) in rev-vdW-DF2, 0.33 (37%) in r²SCAN+rVV10, 0.18 (21%) in optB88-vdW and 0.27 (30%) in RPBE. These are too few for a pass.", "A lower arrangement may exist. A fragment that is no step's reactant has seldom had such a start.", "Of 161 random states and tops on covered faces, a search twice as long from another seed found one lower by over 0.1 eV for 29 (18%), by 1.12 eV at most, and only a higher one for 25. It found one for 1 of the 2 that had none.", "In 14 random cases with no spin in the narrower cells, VASP's r²SCAN+rVV10 gave the saddles' heights over their two ends within 0.008 eV of this program's on average (1.0% of their mean size), and 0.04 eV at worst."], "outcome": "The top is a saddle that was converged on DFT's forces, with a negative curvature along its mode. DFT relaxations from its two sides gave the structures before and after it. Those could stop at 0.05 eV/Å, so either may be a shelf and no true minimum.", "top_above_the_reactants_eV": {"covered": {"rev-vdW-DF2": 0.89, "r²SCAN+rVV10": 0.99, "optB88-vdW": 0.84, "RPBE": 0.82, "range": "0.17 eV, 19% of their mean size (0.15 eV without RPBE)"}, "clean": {"rev-vdW-DF2": 0.22, "r²SCAN+rVV10": 0.22, "optB88-vdW": 0.24, "RPBE": 0.22}}, "top_above_the_free_molecule_eV": {"covered": {"rev-vdW-DF2": -2.79, "r²SCAN+rVV10": -2.64, "optB88-vdW": -2.62, "RPBE": -0.86, "range": "1.93 eV, 87% of their mean size (0.17 eV without RPBE)", "signs": "agree"}, "clean": {"rev-vdW-DF2": -3.67, "r²SCAN+rVV10": -3.47, "optB88-vdW": -3.55, "RPBE": -2.52}}, "top_above_the_products_eV": {"covered": {"rev-vdW-DF2": 1.1, "r²SCAN+rVV10": 1.26, "optB88-vdW": 0.94, "RPBE": 0.88, "range": "0.38 eV, 36% of their mean size (0.32 eV without RPBE)"}, "clean": {"rev-vdW-DF2": 0.4, "r²SCAN+rVV10": 0.47, "optB88-vdW": 0.37, "RPBE": 0.34}}, "reaction_energy_eV": {"covered": {"rev-vdW-DF2": -0.21, "r²SCAN+rVV10": -0.27, "optB88-vdW": -0.1, "RPBE": -0.06, "range": "0.21 eV, 131% of their mean size (0.17 eV without RPBE)", "signs": "agree"}, "clean": {"rev-vdW-DF2": -0.18, "r²SCAN+rVV10": -0.25, "optB88-vdW": -0.13, "RPBE": -0.12}}, "rise_of_the_top_from_the_clean_face_eV": {"rev-vdW-DF2": 0.88, "r²SCAN+rVV10": 0.83, "optB88-vdW": 0.92, "RPBE": 1.66, "range": "0.83 eV, 77% of their mean size (0.09 eV without RPBE)", "signs": "agree"}, "entrance": "PET-MAD pressed the molecule through the layer onto the slab and lifted it off in several ways, and DFT relaxed only the highest point of the lowest one or two, with the height of its centre held and springs that keep its bonds from stretching far, which can raise it. A point whose layer then moved by over 0.8 Å is passed over, so the easiest way in may be lower. It lay 2.2 Å from the slab, and at -0.82 eV against the free molecule in rev-vdW-DF2. So no clear barrier over the gas was seen, but the potential may hide one further in. The layer moved by up to 0.3 Å in that relaxation, so a point further in may lie higher.", "rates": {"about": "By transition-state theory, at kT/h over the highest in free energy of the top and the two sides, with no tunnelling, diffusion or count of equivalent paths. Where two fragments meet, a constant is per site, and is to be multiplied by both coverages. The adsorbate's atoms vibrate harmonically on a rigid slab, with imaginary modes and those under 50 cm⁻¹ raised to that, which understates the entropy of what is loosely bound. They leave out the layer's own vibrations and the entropy of its arrangements.", "°C": [200, 300, 400], "forward": {"rev-vdW-DF2_zero_point_change_to_the_top_eV": 0.0, "rev-vdW-DF2_prefactor_over_the_top_at_300_°C_per_s": "2.2e+12", "log10_rate_constant_per_s": {"rev-vdW-DF2": [2.9, 4.5, 5.7], "r²SCAN+rVV10": [1.8, 3.6, 4.9], "optB88-vdW": [3.5, 5.0, 6.1], "RPBE": [3.6, 5.1, 6.2], "range": [1.8, 1.5, 1.3], "range_without_RPBE": [1.7, 1.4, 1.2]}}, "backward": {"rev-vdW-DF2_zero_point_change_to_the_top_eV": 0.0, "rev-vdW-DF2_prefactor_over_the_top_at_300_°C_per_s": "2.4e+12", "log10_rate_constant_per_s": {"rev-vdW-DF2": [0.7, 2.7, 4.2], "r²SCAN+rVV10": [-1.0, 1.3, 2.9], "optB88-vdW": [2.4, 4.2, 5.4], "RPBE": [3.0, 4.6, 5.8], "range": [4.0, 3.3, 2.9], "range_without_RPBE": [3.4, 2.9, 2.5]}}, "from_the_gas": {"about": "Of an ideal gas that is trapped at every collision, and then either leaves or takes this step, on 15 sites a nm². It assumes a free way to where the path begins, which may be a ready hole in the layer, so the real chance may be orders of magnitude lower.", "collisions_per_site_and_s_at_10_Pa": [7100.0, 6400.0, 5900.0], "log10_chance_per_collision_if_the_way_in_is_free": {"rev-vdW-DF2": [0.0, 0.0, 0.0], "r²SCAN+rVV10": [0.0, 0.0, 0.0], "optB88-vdW": [0.0, 0.0, 0.0], "RPBE": [0.0, 0.0, 0.0], "range": [0.0, 0.0, 0.0], "range_without_RPBE": [0.0, 0.0, 0.0]}}}, "in_rev-vdW-DF2": {"apart": {"NiCl2*": "Ni to 4 Ni and 2 Si; Cl to 1 Ni (×2); Ni to a spectator's I", "NiCl*": "Ni to 4 Ni and 2 Si; Cl to 1 Ni; Ni to a spectator's I (×2)", "Cl*": "Cl to 1 Ni and 1 Si"}, "along_the_path": {"before": {"eV_against_the_top_on_the_structures_mesh": -0.89, "parting_Ni1–Cl3_Å": 2.38, "bonded": "Ni to 4 Ni and 2 Si; Cl to 1 Ni (×2); Ni to a spectator's I"}, "top": {"eV_against_the_top_on_the_structures_mesh": 0.0, "parting_Ni1–Cl3_Å": 3.37, "bonded": "Ni to 2 Ni and 1 Si; Cl to 1 Ni; Cl to 1 Ni and 1 Si; Ni to a spectator's I"}, "after": {"eV_against_the_top_on_the_structures_mesh": -0.07, "parting_Ni1–Cl3_Å": 3.87, "bonded": "Ni to 1 Ni and 1 Si; Cl to 1 Ni; Cl to 1 Ni and 1 Si; Ni to a spectator's I (×2)"}}, "at_the_top": {"bonds_to_the_slab_Å": {"Ni1–Si(s)": [2.16], "Ni1–Ni(s)": [2.53, 2.74], "Cl2–Ni(s)": [2.27], "Cl3–Ni(s)": [2.27], "Cl3–Si(s)": [2.29]}, "own_bonds_Å": {"Ni1–Cl2": 2.14}, "bader_charge_e": -0.95, "bader_charges_e": {"Ni1": 0.14, "Cl2": -0.49, "Cl3": -0.6}, "work_function_eV": {"the_layer_alone": 5.16, "with_it": 5.04}, "wavenumbers_cm-1": "50i 87 117 147 151 191 206 247 349", "to_the_nearest_spectators_Å": ["Ni1–I(l) 2.51", "Ni1–I(l) 3.15", "Cl2–I(l) 3.53"], "structure_Å": "Ni1 0.00 0.00 1.20; Cl2 -1.04 -1.72 1.95; Cl3 -3.11 1.28 1.25; Si(s) 0.43 -0.40 -0.88; Ni(s) -1.15 -1.97 -0.31; Ni(s) 1.90 1.22 0.07; Si(s) -2.32 2.19 -0.69; Ni(s) -3.91 0.49 -0.72; I(l) 0.42 2.36 1.95; I(l) 3.07 -0.22 1.85; I(l) -4.43 -2.68 1.85"}}, "doubts": ["Some of these results are doubtful; see the notes after them."], "notes_on_the_results": {"doubts": ["On PET-MAD 8 of 56 starts of NiCl2* broke up, so it may split where it reaches the slab, as most of those starts put it in a ready hole in the layer. Its state is only the lowest that stayed whole.", "In rev-vdW-DF2 the minimum just after the top is shallow, and lies about 1.03 eV above the products' own states. The way on from there wasn't followed, so the barrier may be too low."]}, "run_times": ["a search for a fragment's layers with the learned potential PET-MAD (82 atoms): 1,012 s on 16 vCPUs (AMD EPYC).", "anneals by molecular dynamics, and relaxations with a learned potential, and not DFT (78 atoms): 115 s on one shared H100.", "relaxations with a learned potential, and not DFT (78 atoms): 1 s on one shared H100.", "rev-vdW-DF2 relaxation of a slab in our DFT code, 5 runs (78 atoms): 53 to 97 s each on 16 vCPUs (AMD EPYC).", "rev-vdW-DF2 single point on a slab in our DFT code, with a search for lower electronic states, 3 runs (78 to 81 atoms): 29 to 640 s each on 16 vCPUs (AMD EPYC, Intel Xeon).", "a search for a fragment's poses with the learned potential PET-MAD (75 atoms): 474 s on 16 vCPUs (AMD EPYC).", "a search for a step's saddles with the learned potential PET-MAD, 2 runs (75 to 81 atoms): 386 to 1,278 s each on 16 vCPUs (AMD EPYC, Intel Xeon).", "a search for a fragment's poses among spectators with the learned potential PET-MAD (81 atoms): 1,099 s on 16 vCPUs (Intel Xeon).", "rev-vdW-DF2 search for a saddle and its ends in our DFT code, with the learned potential PET-MAD choosing the steps (81 atoms): 1,169 s on 16 vCPUs (Intel Xeon).", "r²SCAN+rVV10 single point on a slab in our DFT code, with a search for lower electronic states, 2 runs (78 to 81 atoms): 155 to 156 s each on 16 vCPUs (AMD EPYC).", "optB88-vdW single point on a slab in our DFT code, with a search for lower electronic states, 2 runs (78 to 81 atoms): 72 to 150 s each on 16 vCPUs (AMD EPYC, Intel Xeon).", "RPBE single point on a slab in our DFT code, with a search for lower electronic states, 2 runs (78 to 81 atoms): 60 to 75 s each on 16 vCPUs (AMD EPYC, Intel Xeon).", "rev-vdW-DF2 force constants of an adsorbate by finite differences in our DFT code (81 atoms): 529 s on 16 vCPUs (Intel Xeon)."]}